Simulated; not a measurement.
{"material": "amorphous Zn₀.₆Y₀.₄O₁.₂ on monolayer WS₂", "family": "amorphous insulators on monolayer channels", "design": {"channel": "WS2", "host": "Zn", "guest": "Y", "share": 0.4, "nitrogen": 0}, "what": "one cell of amorphous Zn₀.₆Y₀.₄O₁.₂", "formula": "Y22Zn33O66", "method": "Quenched from the melt with the learned potential PET-MAD, which also gave the vibrations, and relaxed with its cell in r²SCAN (our DFT code). The gap with vibrations is from one snapshot, so its difference from the gap at rest is noisy. A gap is at Γ. It passes over one filled level for every 20 anions, and up to as many empty ones that are spread over fewer than ten atoms. The optical permittivity is from r²SCAN in VASP.", "check_against_measurements": {"summary": "This method failed its check, against 20 barriers for holes by photoemission on MoS₂ and WS₂ of one or more layers. A change of insulator was 1.31 eV off (root mean square), where 0.5 was allowed and predicting no change gives 1.28. The values were 1.0 eV off, and the worst, one each of TiO₂ and ZnO, 2.5 eV. Three changes of channel on silica were 0.95 eV off, against 0.57. Six conduction edges by internal photoemission were from 0.4 eV too low to 1.4 eV too high. These figures are from before hydrogen was tethered to the anions in the melt. The channel's gap, which the barrier for electrons subtracts, is unchecked, as are the density, the permittivity and the bonds.", "properties": {}}, "caveats": ["By our own rule, a cell is partly crystallised if its cations' strongest Bragg peak is over half a perfect crystal's. Glassy ones have 0.15 to 0.4 of it, and some lie between.", "The hybrid's gaps of these glasses can miss those of real films by about 2 eV either way. Silica's is 9.9 eV against a measured 8.9 (Afanas'ev and Stesmans, 2000)."], "quench_ps": 14.4, "partly_crystallised": false, "density_g_cm3": 5.318, "optical_permittivity_zz": 3.965, "gap_ev": {"r2scan": 2.422, "hse06": 3.569, "dielectric_dependent_pbe0": 4.321, "dielectric_dependent_pbe0_with_vibrations": 4.052}, "cations": {"Y": {"anions_around": 6.455, "median_bond_angstrom": 2.305}, "Zn": {"anions_around": 4.03, "median_bond_angstrom": 1.982}}, "largest_force_left_ev_angstrom": 0.038, "structure_from_learned_potential": {"lattice_angstrom": [[11.754, 0.0, 0.0], [0.0, 11.754, 0.0], [0.0, 0.0, 11.754]], "sites_fractional": [["O", 0.2006, 0.8732, 0.9008], ["O", 0.9874, 0.5067, 0.9346], ["O", 0.4434, 0.9339, 0.8222], ["O", 0.0175, 0.2615, 0.4474], ["O", 0.979, 0.784, 0.5304], ["O", 0.9143, 0.2491, 0.8801], ["O", 0.191, 0.1522, 0.8538], ["Zn", 0.9662, 0.1931, 0.027], ["Zn", 0.3787, 0.9709, 0.6714], ["Zn", 0.9915, 0.1009, 0.6496], ["O", 0.2821, 0.3186, 0.522], ["O", 0.4508, 0.9985, 0.0742], ["O", 0.5594, 0.1821, 0.4973], ["O", 0.1063, 0.5133, 0.5661], ["Y", 0.8516, 0.4925, 0.3195], ["O", 0.5834, 0.5272, 0.5543], ["Zn", 0.6629, 0.2963, 0.1029], ["Y", 0.6463, 0.2739, 0.3541], ["Zn", 0.6072, 0.9082, 0.7805], ["Zn", 0.5873, 0.927, 0.131], ["O", 0.1361, 0.8325, 0.1973], ["Zn", 0.8631, 0.2163, 0.4652], ["Zn", 0.0909, 0.7527, 0.9185], ["Y", 0.5256, 0.5716, 0.3843], ["Zn", 0.7365, 0.1969, 0.7254], ["Zn", 0.8434, 0.7333, 0.7921], ["Y", 0.6832, 0.029, 0.5344], ["Zn", 0.0714, 0.2714, 0.8297], ["O", 0.6294, 0.7553, 0.1143], ["Y", 0.3723, 0.4103, 0.2194], ["Y", 0.8348, 0.4104, 0.8677], ["Y", 0.7586, 0.4742, 0.5998], ["Zn", 0.4609, 0.1093, 0.2093], ["O", 0.685, 0.0444, 0.7364], ["Zn", 0.4407, 0.8742, 0.3442], ["Zn", 0.4526, 0.3172, 0.5215], ["Y", 0.9978, 0.9609, 0.1342], ["O", 0.7792, 0.3607, 0.4513], ["O", 0.4856, 0.5462, 0.8401], ["O", 0.2773, 0.8396, 0.6588], ["Zn", 0.2618, 0.4849, 0.5125], ["O", 0.325, 0.5368, 0.3659], ["Y", 0.0512, 0.4616, 0.1151], ["O", 0.0974, 0.0752, 0.3168], ["O", 0.3244, 0.5984, 0.6348], ["Y", 0.32, 0.5367, 0.963], ["Zn", 0.7623, 0.0772, 0.2182], ["O", 0.4957, 0.5497, 0.1806], ["O", 0.9667, 0.0309, 0.9697], ["Zn", 0.0233, 0.3678, 0.577], ["Y", 0.6762, 0.5583, 0.1158], ["O", 0.8694, 0.579, 0.4845], ["Y", 0.7287, 0.8112, 0.3001], ["Y", 0.0896, 0.8511, 0.6651], ["O", 0.8374, 0.1398, 0.6071], ["O", 0.7581, 0.9382, 0.1276], ["O", 0.2018, 0.3923, 0.8305], ["O", 0.3651, 0.0323, 0.3339], ["Zn", 0.8613, 0.9885, 0.8502], ["O", 0.4927, 0.3774, 0.3665], ["O", 0.967, 0.7782, 0.0336], ["Y", 0.2916, 0.2533, 0.7185], ["Zn", 0.3168, 0.7292, 0.5339], ["O", 0.193, 0.0461, 0.0823], ["O", 0.9679, 0.3712, 0.2428], ["O", 0.3689, 0.7875, 0.2208], ["Zn", 0.4631, 0.5208, 0.6655], ["Zn", 0.4705, 0.7026, 0.1237], ["Y", 0.2268, 0.6681, 0.2755], ["Zn", 0.7512, 0.8139, 0.0135], ["O", 0.3189, 0.105, 0.6006], ["O", 0.7633, 0.1135, 0.3792], ["O", 0.3775, 0.7215, 0.9914], ["O", 0.0442, 0.6033, 0.2964], ["Zn", 0.976, 0.7178, 0.1987], ["O", 0.7428, 0.6273, 0.9315], ["O", 0.9255, 0.4334, 0.702], ["Y", 0.0901, 0.5331, 0.761], ["O", 0.6152, 0.1707, 0.1858], ["Zn", 0.8993, 0.6337, 0.9873], ["O", 0.8708, 0.5796, 0.1434], ["O", 0.6958, 0.349, 0.7498], ["Zn", 0.5669, 0.7908, 0.5651], ["O", 0.7588, 0.861, 0.8583], ["O", 0.2059, 0.6409, 0.86], ["O", 0.707, 0.4016, 0.223], ["Zn", 0.1145, 0.015, 0.8881], ["O", 0.0986, 0.294, 0.0497], ["Zn", 0.4488, 0.0572, 0.9207], ["O", 0.0958, 0.2336, 0.6583], ["O", 0.3974, 0.3786, 0.0217], ["Y", 0.2668, 0.2302, 0.0086], ["O", 0.3332, 0.2233, 0.1941], ["Zn", 0.2355, 0.0931, 0.2345], ["O", 0.6933, 0.6276, 0.3075], ["O", 0.003, 0.7164, 0.7768], ["O", 0.7171, 0.8376, 0.4953], ["O", 0.9115, 0.133, 0.1713], ["O", 0.5883, 0.9335, 0.2985], ["O", 0.6766, 0.3948, 0.9836], ["O", 0.4494, 0.3542, 0.6878], ["O", 0.4611, 0.7419, 0.4475], ["Y", 0.3605, 0.7529, 0.8029], ["Y", 0.2858, 0.8813, 0.0748], ["Zn", 0.8241, 0.7253, 0.5501], ["Y", 0.1719, 0.1603, 0.4856], ["O", 0.757, 0.6438, 0.6901], ["Y", 0.5282, 0.3579, 0.8617], ["O", 0.9965, 0.9788, 0.7577], ["O", 0.5103, 0.9533, 0.5648], ["Zn", 0.0345, 0.6295, 0.4695], ["O", 0.231, 0.5252, 0.1323], ["O", 0.187, 0.7557, 0.4369], ["Zn", 0.6271, 0.6386, 0.8059], ["Zn", 0.0003, 0.2197, 0.2805], ["Y", 0.0652, 0.8902, 0.3924], ["O", 0.9149, 0.8509, 0.2824], ["O", 0.0871, 0.0015, 0.542], ["Zn", 0.4329, 0.0782, 0.4782], ["O", 0.4203, 0.203, 0.8727], ["O", 0.545, 0.7596, 0.7273]]}, "structure_after_r2scan": {"lattice_angstrom": [[11.477, -0.143, 0.163], [-0.143, 11.771, -0.071], [0.163, -0.071, 11.953]], "sites_fractional": [["O", 0.2026, 0.8763, 0.9057], ["O", 0.9929, 0.5062, 0.9278], ["O", 0.4481, 0.9377, 0.8255], ["O", 0.0274, 0.2626, 0.4441], ["O", 0.9773, 0.7815, 0.5264], ["O", 0.8983, 0.2472, 0.8718], ["O", 0.1829, 0.153, 0.8536], ["Zn", 0.949, 0.1878, 0.0166], ["Zn", 0.3796, 0.976, 0.6804], ["Zn", 0.9955, 0.0988, 0.6505], ["O", 0.2913, 0.3173, 0.5229], ["O", 0.4548, 0.995, 0.0772], ["O", 0.5636, 0.191, 0.5033], ["O", 0.103, 0.5118, 0.5579], ["Y", 0.8554, 0.4968, 0.32], ["O", 0.5668, 0.4985, 0.5466], ["Zn", 0.6676, 0.2939, 0.1066], ["Y", 0.6468, 0.2744, 0.3529], ["Zn", 0.6142, 0.9045, 0.7895], ["Zn", 0.591, 0.9195, 0.1274], ["O", 0.1306, 0.825, 0.1913], ["Zn", 0.8675, 0.2204, 0.4652], ["Zn", 0.0866, 0.7564, 0.9101], ["Y", 0.5234, 0.568, 0.381], ["Zn", 0.7715, 0.2018, 0.7521], ["Zn", 0.8436, 0.7217, 0.7891], ["Y", 0.6907, 0.0423, 0.5467], ["Zn", 0.0687, 0.2781, 0.8371], ["O", 0.641, 0.7527, 0.1069], ["Y", 0.3699, 0.4085, 0.2147], ["Y", 0.8293, 0.4221, 0.8643], ["Y", 0.752, 0.4664, 0.6002], ["Zn", 0.4622, 0.1011, 0.2153], ["O", 0.7095, 0.0428, 0.7594], ["Zn", 0.4318, 0.8723, 0.346], ["Zn", 0.4664, 0.3329, 0.5276], ["Y", 0.9945, 0.967, 0.1337], ["O", 0.7829, 0.3616, 0.4476], ["O", 0.4814, 0.5473, 0.8411], ["O", 0.2797, 0.8384, 0.6635], ["Zn", 0.2611, 0.4787, 0.5069], ["O", 0.3229, 0.5355, 0.3624], ["Y", 0.0485, 0.457, 0.105], ["O", 0.091, 0.0724, 0.3138], ["O", 0.3133, 0.5952, 0.6349], ["Y", 0.3159, 0.5373, 0.9622], ["Zn", 0.7611, 0.0784, 0.2255], ["O", 0.4965, 0.5503, 0.1783], ["O", 0.9556, 0.026, 0.9674], ["Zn", 0.0229, 0.3629, 0.5788], ["Y", 0.6811, 0.5566, 0.1154], ["O", 0.8559, 0.5797, 0.4852], ["Y", 0.7246, 0.8164, 0.305], ["Y", 0.0893, 0.8529, 0.654], ["O", 0.8428, 0.1508, 0.6097], ["O", 0.7637, 0.9429, 0.133], ["O", 0.201, 0.3958, 0.8215], ["O", 0.3601, 0.0357, 0.3439], ["Zn", 0.8507, 0.9906, 0.8423], ["O", 0.4914, 0.3748, 0.3539], ["O", 0.955, 0.7833, 0.0287], ["Y", 0.2889, 0.2496, 0.7178], ["Zn", 0.3161, 0.7279, 0.5379], ["O", 0.1903, 0.0431, 0.0846], ["O", 0.9785, 0.3752, 0.2454], ["O", 0.3691, 0.7865, 0.2194], ["Zn", 0.4515, 0.5192, 0.6728], ["Zn", 0.4746, 0.7027, 0.1209], ["Y", 0.2241, 0.6656, 0.2782], ["Zn", 0.7772, 0.8236, 0.019], ["O", 0.3155, 0.1008, 0.6033], ["O", 0.765, 0.1126, 0.3845], ["O", 0.3784, 0.7224, 0.9932], ["O", 0.036, 0.615, 0.3074], ["Zn", 0.9768, 0.7205, 0.1968], ["O", 0.7505, 0.6031, 0.9194], ["O", 0.9242, 0.4359, 0.6991], ["Y", 0.1007, 0.5359, 0.7508], ["O", 0.6179, 0.1694, 0.1913], ["Zn", 0.9041, 0.631, 0.9848], ["O", 0.8815, 0.5776, 0.1396], ["O", 0.6941, 0.3477, 0.7527], ["Zn", 0.5638, 0.8018, 0.5679], ["O", 0.7584, 0.8455, 0.862], ["O", 0.2061, 0.6431, 0.8624], ["O", 0.7123, 0.4032, 0.2223], ["Zn", 0.1082, 0.0107, 0.8832], ["O", 0.0878, 0.2917, 0.0304], ["Zn", 0.4564, 0.0567, 0.9292], ["O", 0.0967, 0.2346, 0.6569], ["O", 0.3876, 0.3784, 0.0196], ["Y", 0.2638, 0.2219, 0.0081], ["O", 0.3351, 0.2191, 0.1898], ["Zn", 0.2341, 0.0928, 0.2344], ["O", 0.6948, 0.6307, 0.3042], ["O", 0.0074, 0.716, 0.7692], ["O", 0.7193, 0.849, 0.4968], ["O", 0.9112, 0.1405, 0.1687], ["O", 0.5811, 0.9347, 0.2917], ["O", 0.6736, 0.3901, 0.988], ["O", 0.4468, 0.3543, 0.6983], ["O", 0.4665, 0.7425, 0.4489], ["Y", 0.359, 0.7596, 0.8092], ["Y", 0.284, 0.8772, 0.0764], ["Zn", 0.814, 0.7268, 0.5482], ["Y", 0.1788, 0.159, 0.4822], ["O", 0.7494, 0.6397, 0.6852], ["Y", 0.5257, 0.3562, 0.8647], ["O", 0.9962, 0.9757, 0.7547], ["O", 0.5161, 0.9635, 0.5753], ["Zn", 0.0254, 0.6268, 0.4753], ["O", 0.226, 0.5264, 0.1333], ["O", 0.1995, 0.7703, 0.4335], ["Zn", 0.6243, 0.6394, 0.8056], ["Zn", 0.0033, 0.2224, 0.2798], ["Y", 0.0642, 0.8891, 0.3883], ["O", 0.9122, 0.8544, 0.2799], ["O", 0.0846, 0.0018, 0.5362], ["Zn", 0.4375, 0.0806, 0.484], ["O", 0.4187, 0.1975, 0.8776], ["O", 0.544, 0.7602, 0.726]]}, "run_times": ["r²SCAN and HSE06 on the channel in our DFT code, 2 runs (3 to 12 atoms): 22 to 28 s each on 16 vCPUs (AMD EPYC, Intel Xeon).", "melt, quench and vibrations of the glass with PET-MAD, 6 runs (121 atoms): 2,053 to 3,051 s each on 4 vCPUs (AMD EPYC).", "r²SCAN relaxation of the glass in our DFT code, 6 runs (121 atoms): 161 to 612 s each on 16 vCPUs (AMD EPYC).", "levels of the glass in our DFT code, once with HSE06 and twice with dielectric-dependent PBE0, 6 runs (121 atoms): 383 to 697 s each on 16 vCPUs (AMD EPYC, Intel Xeon).", "melt and quench of the film with PET-MAD, 16 runs (144 atoms): 1,755 to 3,097 s each on 4 vCPUs (AMD EPYC, Intel Xeon).", "relaxation of the sheet on the film with PET-MAD and D3, 16 runs (180 atoms): 437 to 647 s each on 4 vCPUs (AMD EPYC, Intel Xeon).", "r²SCAN+rVV10 relaxation of the stack in our DFT code, 16 runs (180 atoms): 72 to 144 s each on 16 vCPUs (AMD EPYC, Intel Xeon)."]}